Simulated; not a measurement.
{"material": "amorphous Ge₁₈Si₁₂Te₇₀", "nominal_atomic_percent": {"Ge": 18.0, "Si": 12.0, "Te": 70.0}, "how_its_cells_were_made": "A learned potential (a NEP) cooled 6 melts of about 100 atoms (starting temperature 1200 K) at 0.7 K/ps, under 0.3 GPa, and another, PET-MAD, annealed them. VASP, in r²SCAN+rVV10 without spin, then relaxed each glass's atoms and volume at 0 K. The melts were cooled under a load, which was chosen to bring six trial glasses near their measured densities. So fast a quench leaves more disorder than a real glass has, and the composition may really crystallise or unmix.", "cell": "Number 1 of 6. One cell's values scatter about the glass's.", "atoms_in_the_cell": {"Ge": 18, "Si": 12, "Te": 70}, "structure": {"method": "A learned potential's quench, last relaxed in r²SCAN+rVV10 by our DFT code.", "cubic_cell_side_angstrom": 15.225, "positions_angstrom": {"Ge": [[14.96, 9.89, 2.03], [7.11, 11.8, 7.74], [4.77, 9.28, 3.38], [2.06, 1.52, 13.26], [13.48, 12.95, 0.58], [10.61, 4.34, 10.57], [5.72, 2.85, 12.95], [14.16, 3.08, 11.85], [14.01, 13.65, 10.06], [12.67, 7.5, 13.1], [2.84, 5.47, 3.03], [9.01, 4.6, 8.66], [1.11, 12.03, 9.36], [1.42, 5.85, 11.31], [10.13, 14.7, 4.4], [4.56, 6.01, 6.57], [13.53, 10.98, 12.53], [6.96, 7.4, 1.63]], "Si": [[14.15, 14.01, 7.59], [10.79, 13.09, 7.85], [7.27, 11.0, 0.03], [9.99, 4.23, 13.79], [3.44, 11.25, 6.82], [13.38, 7.65, 4.22], [8.08, 4.45, 15.19], [11.46, 6.24, 6.36], [8.0, 11.45, 11.52], [1.43, 9.06, 11.77], [7.56, 11.71, 3.92], [5.7, 3.77, 4.56]], "Te": [[1.12, 1.63, 4.37], [6.53, 13.25, 5.66], [6.91, 5.79, 5.49], [9.52, 10.86, 7.53], [8.35, 12.72, 13.67], [10.12, 6.32, 12.29], [13.05, 1.05, 6.97], [2.56, 11.24, 11.45], [0.33, 12.73, 2.26], [12.73, 12.25, 6.47], [8.84, 9.21, 0.75], [0.06, 7.72, 10.09], [4.26, 6.69, 9.03], [6.45, 6.16, 14.35], [3.09, 7.47, 4.87], [15.11, 9.33, 13.79], [8.73, 5.34, 2.21], [0.93, 1.7, 10.88], [5.35, 0.89, 11.3], [10.11, 10.3, 10.61], [2.41, 9.35, 1.54], [2.89, 0.58, 1.49], [12.97, 1.54, 13.61], [9.69, 15.15, 6.94], [3.21, 13.65, 7.74], [6.15, 12.32, 1.88], [0.98, 13.82, 6.07], [13.71, 10.92, 9.94], [11.89, 14.94, 1.12], [8.49, 7.17, 8.62], [0.41, 1.23, 0.05], [15.14, 5.03, 13.29], [14.14, 13.39, 13.29], [11.24, 7.41, 8.6], [2.52, 13.21, 0.65], [6.58, 4.81, 11.46], [3.66, 14.68, 12.94], [9.75, 2.39, 12.08], [0.65, 4.02, 3.05], [2.81, 4.34, 9.68], [14.84, 9.63, 4.63], [1.53, 9.94, 7.68], [12.57, 0.33, 3.82], [0.22, 2.42, 6.91], [5.19, 10.17, 14.07], [3.76, 3.57, 6.18], [4.85, 3.98, 2.22], [11.72, 6.99, 0.46], [11.19, 9.99, 13.25], [14.16, 6.99, 1.83], [12.18, 3.9, 15.07], [7.1, 13.24, 9.93], [10.26, 4.02, 6.43], [3.16, 7.39, 12.5], [11.3, 14.07, 10.11], [12.51, 10.59, 1.2], [3.42, 3.67, 13.85], [13.92, 5.9, 5.96], [6.77, 9.31, 11.98], [13.05, 4.04, 9.71], [6.68, 1.54, 5.1], [7.14, 2.09, 15.05], [5.24, 10.02, 8.06], [6.85, 3.24, 9.07], [10.86, 7.78, 4.42], [8.4, 0.89, 3.01], [3.42, 11.47, 4.32], [7.29, 9.31, 4.56], [10.04, 12.16, 3.68], [2.48, 6.76, 0.75]]}}, "density": {"method": "The volume that VASP's r²SCAN+rVV10 gave after the learned potential's quench.", "known_error": "It was about 4% under the measured density in 32 chalcogenide glasses and films.", "g_per_cm3": 4.98}, "thermal_conductivity": {"method": "Calculated by the harmonic theory of Allen and Feldman, in r²SCAN+rVV10 without spin, by our plane-wave PAW DFT code. That relaxed the cell's atoms again at its volume, to 0.003 eV/Å, and found its force constants by perturbation theory, at 300 eV and Γ. They were interpolated to 4×4×4 wavevectors, with the long-ranged forces of the Born charges. A mode's diffusivity sums its couplings to the others by the heat flux, and we gave that sum's delta function a Gaussian's standard deviation of 0.3 meV, which is four spacings of the lower half of the modes. The modes have Bose–Einstein statistics, and the structure is frozen at every temperature. Anharmonicity, the long free paths of sound waves, any electrons' heat and a film's interfaces are left out.", "known_error": "It usually reads low, and it failed its check on changes. For about 35 chalcogenide glasses and films at room temperature, it gave a median of about 0.75 of the measured value, and 0.6 to 1.15 for eight in ten. Most bulk selenides read about 0.7, as did Ge₂Sb₂Te₅, the best-measured film, while one laboratory's films and two Te-rich glasses mostly read high. It followed the changes among bulk Ge–Ga–Se glasses, but among like tellurides it did worse than assuming none. Other temperatures are unchecked, and many such glasses soften or crystallise below 600 K.", "cautions": ["Some of these results are doubtful; see the notes after them."], "at_300_k_w_per_m_k": 0.126, "along_x_y_and_z_at_300_k_w_per_m_k": [0.122, 0.0936, 0.162], "by_temperature_w_per_m_k": {"100 K": 0.119, "150 K": 0.123, "200 K": 0.125, "250 K": 0.126, "300 K": 0.126, "400 K": 0.127, "500 K": 0.127, "600 K": 0.127}, "notes_on_the_results": {"cautions": ["In this cell, halving or doubling the Gaussian changes the value at 300 K by 11%.", "In this cell, halving or doubling the Gaussian changes the value at 100 K by 11%."]}}, "dielectric_response": {"method": "Perturbation theory in r²SCAN+rVV10 by our DFT code, on one shifted k-point, with the ions' part from the harmonic modes at Γ. One soft mode can dominate that part in a cell.", "known_error": "These weren't checked against measurements, and defect levels in a quenched cell's gap can inflate them. In 99 chalcogenide cells the electronic constant was a median 6% above that of a method in VASP, and the static one 9%. In this cell, the program warned that the k-points may be too few for this response.", "electronic_dielectric_constant": 12.7, "static_dielectric_constant": 20.2, "mean_born_charges_e": {"Ge": 2.04, "Si": 1.93, "Te": -0.86}}, "run_times": ["r²SCAN+rVV10 relaxation, perturbation theory with a field and Allen–Feldman sums in our DFT code (100 atoms): 3,593 s on 16 vCPUs (AMD EPYC)."]}